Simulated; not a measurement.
{"formula": "La8YIn2", "space_group": "Immm", "property": "electric field gradients and quadrupole couplings", "method": {"name": "r²SCAN", "program": "dft", "known_error": "In our tests on 74 crystals, none a known magnet or with a U, 83 quadrupole couplings lay typically 10% from the measured ones, but small ones can be far off, and in four salts with nearly degenerate d orbitals Fe's Mössbauer splittings were mostly 1.6 to 3 times too large."}, "notes": ["The gradients are for atoms at rest. Vzz is the tensor's principal value of largest size. A coupling is the size of eQVzz/h, for the isotope's tabulated quadrupole moment Q (Stone, IAEA, INDC(NDS)-0833, 2021). A site's number counts its element's sites in the structure's order.", "Spin–orbit coupling is left out, which can move the gradients at and beside In. In our tests it moved some heavy elements' by next to nothing, and Bi's in Bi₂Se₃ by over half.", "At La1, La2, La3 and Y, a coarser mesh of k-points may change the gradient by up to a quarter, or by 0.04 × 10²¹ V/m² where it is small.", "The gradients are those of the magnetic state, whose order, uneven filling of the orbitals or slight distortion can give a site a gradient or an asymmetry that the structure's symmetry forbids. Where it makes a site's atoms differ, the largest is given. An NQR line leaves out the hyperfine field of that order, which would split it."], "caution": "The crystal's structure or ground state is in some doubt; see the notes after the results.", "structure": {"cell": {"a": 5.314, "b": 9.106, "c": 16.004}, "sites": [["La", "4g", 0, 0.3309, 0], ["La", "4i", 0, 0, 0.1493], ["La", "8l", 0, 0.216, 0.3423], ["Y", "2b", 0, 0.5, 0.5], ["In", "4j", 0.5, 0, 0.3029]], "relaxed_in": "r²SCAN", "starting_structure": "a calculated one from the Alexandria database"}, "values": {"sites": {"La1": {"Vzz_1e21_V_per_m2": -5.39, "asymmetry": 0.34, "isotope": "139La", "quadrupole_coupling_size_MHz": 26.8, "highest_NQR_line_MHz": 5.68}, "La2": {"Vzz_1e21_V_per_m2": 8.92, "asymmetry": 0.47, "isotope": "139La", "quadrupole_coupling_size_MHz": 44.4, "highest_NQR_line_MHz": 9.3}, "La3": {"Vzz_1e21_V_per_m2": 5.98, "asymmetry": 0.19, "isotope": "139La", "quadrupole_coupling_size_MHz": 29.8, "highest_NQR_line_MHz": 6.36}, "Y": {"Vzz_1e21_V_per_m2": -6.59, "asymmetry": 0.39}, "In": {"Vzz_1e21_V_per_m2": 4.56, "asymmetry": 0.55, "Vzz_axis": "along b", "isotope": "115In", "quadrupole_coupling_size_MHz": 85.2, "highest_NQR_line_MHz": 13.8}}}, "ground_state": {"method": "r²SCAN", "program": "dft", "energy_above_hull_meV_per_atom": 86, "magnetic_order": "antiferromagnetic", "kind_of_order_is_decided_in_this_method": false}, "notes_on_the_results": {"notes": ["By Löwdin's projections, In's p orbital along the axis of Vzz holds 0.77 electrons, and the two across it 0.79 each on average. These counts move charge from anions to cations, so they compare only between sites with like neighbours, and to about 0.03 electron. In our tests an imbalance of under 0.2 electron followed the gradient poorly.", "The remaining notes are on the crystal's structure and ground state.", "Started from a learned potential's guess instead, DFT relaxes the crystal into another form, with space group Immm and 34.04 Å³ per atom, which is 17 meV per atom lower, and which the energy above the hull doesn't count.", "The magnetic order is undecided, since the lowest states are too close to rank with confidence. DFT often gives a metal weak moments that the real one lacks, so this one's may not be real."]}, "run_times": {"this_property": ["r²SCAN single point with electric field gradients, 2 runs (22 atoms, spin-polarised): 97 s (112 k-points) and 99 s (240 k-points) on 16 vCPUs (AMD EPYC).", "r²SCAN single point (22 atoms, 120 k-points, spin-polarised): 1.7 min on 16 vCPUs (AMD EPYC).", "Together these used 79 vCPU-minutes."]}}